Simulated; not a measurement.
{"formula": "Ti5Si4", "space_group": "Pnma", "property": "lattice thermal conductivity", "of": {"temperature_K": 300}, "method": {"name": "the phonons' Boltzmann equation with three-phonon, four-phonon and isotope scattering but none by electrons, and wave-like tunnelling between branches, on forces from r²SCAN", "program": "The DFT code, phono3py 4.13 and FourPhonon 1.3, with our own scripts for the force constants", "known_error": "In our test on six metals, against the lattice's part in published calculations that have the electrons' scattering, three came within 15% and three were about 2 to 4 times too high, and four carbides and nitrides that we checked for their high values were 4 to 9 times too high."}, "notes": ["The conductivity is a mean over directions, for the perfect lattice as it is at 0 K, whether or not that survives to this temperature.", "The force constants were fitted to the forces in 40 randomly displaced supercells, without the long-range forces of Born charges, which need a gap.", "In r²SCAN the crystal has no gap, or one of under 0.1 eV. Heat that electrons carry, which is most of a good metal's, is left out, and so is their scattering of phonons. In our test, InAs, InSb and black phosphorus, whose calculated gaps are under 0.1 eV, came within 13% of their measured conductivities. Cu, TiC and θ-TaN came within 15% of the lattice's part in published calculations that have that scattering, but W was 4 times as high. Al was about 2 to 3.5 times as high as published even without it. TiN, HfN, TaC and NbC, which were checked for their high values, were 4 to 9 times as high as published lattice parts.", "The strongest bonds set the cubic forces' share, which says little of a loosely held atom.", "The carriers' medians are weighted by the heat that each mode carries, and that of the free path needn't be the product of the other two. These medians follow whichever modes still carry the heat, so more scattering can raise them.", "Branches are counted from the lowest at each wavevector.", "The phonons' mesh has 147 wavevectors, and a listed mode's share of the heat is that of all its equivalent wavevectors together. The modes nearest Γ also stand for the longer waves that the mesh misses, so their shares, and those of the lowest frequencies, depend on the mesh.", "Tunnelling between branches is in the conductivity, and is left out of the shares of the heat and of the medians. Tunnelling isn't calculated again for any figure in grains, with one isotope or without four-phonon scattering.", "The grains' walls are taken to scatter every phonon.", "The heat capacity and the diffusivity too are the vibrations' alone.", "The supercells' electrons are smeared by 0.2 eV, which weakens any anomaly that comes from the Fermi surface.", "Wavevectors q are in the reciprocal axes of the conventional cell."], "structure": {"cell": {"a": 6.488, "b": 12.638, "c": 6.62}, "sites": [["Ti", "4c", 0.1643, 0.25, 0.0039], ["Ti", "8d", 0.0019, 0.0958, 0.6768], ["Ti", "8d", 0.1594, 0.6261, 0.8271], ["Si", "4c", 0.0397, 0.25, 0.3926], ["Si", "4c", 0.2997, 0.25, 0.6426], ["Si", "8d", 0.1743, 0.0381, 0.0339]], "relaxed_in": "r²SCAN", "starting_structure": "a calculated one from the Materials Cloud three-dimensional crystals database, as copied in the data set Massive Atomic Diversity"}, "values": {"conductivity_W_per_m_K": 9.6, "conductivity_by_axis_W_per_m_K": {"a": 11, "b": 7.8, "c": 10}, "isotopically_pure_conductivity_W_per_m_K": 9.9, "conductivity_in_100_nm_grains_W_per_m_K": 6.1, "lattice_thermal_diffusivity_mm2_per_s": 4.1, "isochoric_heat_capacity_MJ_per_m3_K": 2.34, "heat_carriers": {"median_free_path_nm": 50, "median_speed_km_per_s": 4.4, "median_lifetime_ps": 10, "percent_of_heat_capacity_that_carries_half_the_heat": 0.92}, "frequency_below_which_heat_is_carried_cm-1": {"50%": 92, "90%": 192}, "percent_of_heat_by_frequency_cm-1": {"0 to 75": 32, "75 to 100": 22, "100 to 125": 17, "125 to 150": 12, "150 to 175": 5, "175 to 200": 3, "200 to 225": 2, "225 to 250": 2, "over 250": 5}, "percent_of_heat_by_branch": {"1": 19, "2": 22, "3": 20, "4": 6, "5": 11, "6": 3, "7 to 108": 18}, "modes_that_carry_the_most_heat": [{"branch": 3, "at": "q = (1/7, 0, 0)", "equivalent_wavevectors": 2, "frequency_cm-1": 61, "speed_km_per_s": 8.1, "lifetime_ps": 30, "percent_of_heat": 3.6}, {"branch": 3, "at": "q = (1/7, 0, 1/7)", "equivalent_wavevectors": 4, "frequency_cm-1": 81, "speed_km_per_s": 7.5, "lifetime_ps": 19, "percent_of_heat": 3.6}, {"branch": 3, "at": "q = (0, 0, 1/7)", "equivalent_wavevectors": 2, "frequency_cm-1": 58, "speed_km_per_s": 7.8, "lifetime_ps": 30, "percent_of_heat": 3.4}, {"branch": 5, "at": "q = (1/7, 1/3, 1/7)", "equivalent_wavevectors": 8, "frequency_cm-1": 104, "speed_km_per_s": 7.0, "lifetime_ps": 10, "percent_of_heat": 3.2}, {"branch": 5, "at": "q = (0, 1/3, 1/7)", "equivalent_wavevectors": 4, "frequency_cm-1": 92, "speed_km_per_s": 7.5, "lifetime_ps": 14, "percent_of_heat": 2.9}, {"branch": 3, "at": "q = (0, 1/3, 0)", "equivalent_wavevectors": 2, "frequency_cm-1": 70, "speed_km_per_s": 7.0, "lifetime_ps": 20, "percent_of_heat": 2.4}, {"branch": 2, "at": "q = (1/7, 1/3, 1/7)", "equivalent_wavevectors": 8, "frequency_cm-1": 67, "speed_km_per_s": 4.8, "lifetime_ps": 14, "percent_of_heat": 2.2}, {"branch": 2, "at": "q = (1/7, 0, 1/7)", "equivalent_wavevectors": 4, "frequency_cm-1": 51, "speed_km_per_s": 4.9, "lifetime_ps": 27, "percent_of_heat": 2.1}], "heat_capacity_weighted_anharmonic_linewidth_percent_of_frequency": 0.47, "cubic_forces_at_classical_thermal_displacements_percent_of_harmonic": 13, "four_phonon_percent_of_heat_carrying_phonons_scattering": 2, "tunnelling_percent_of_conductivity": 4}, "ground_state": {"method": "r²SCAN", "program": "dft", "energy_above_hull_meV_per_atom": 0, "magnetic_order": "none"}, "notes_on_the_results": {"notes": ["The conductivity would be 3% higher without four-phonon scattering, and unchanged in the relaxation-time approximation.", "Our own correction for the longest sound waves, which phono3py's mesh samples poorly, gives 14% of the conductivity.", "A separate calculation of its harmonic spectrum, by frozen waves, found no imaginary mode at its own wavevectors."]}, "run_times": {"this_property": ["Drawing of randomly displaced supercells: 2 s on 4 vCPUs (AMD EPYC).", "r²SCAN single point, 44 runs: from 54 s (108 atoms, 12 k-points) to 6.8 min (180 atoms, 36 k-points) on 16 vCPUs (AMD EPYC), summing to 93 min.", "phono3py and FourPhonon, phonon Boltzmann transport with three-phonon scattering and randomly sampled four-phonon processes, after a fit of force constants to given forces (36 atoms, 147 three-phonon q-points): 9.3 min on 16 vCPUs (Intel Xeon).", "Together these used 27 vCPU-hours."]}}